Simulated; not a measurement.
{"formula": "K2PuHfS4", "space_group": "P2/m", "property": "relaxed structure and formation energy", "method": {"name": "r²SCAN", "program": "dft", "known_error": "On compounds of Pa to Cm in our tests, with or without rVV10, it missed over 50 measured formation enthalpies by 0.07 to 0.08 eV per atom and 147 volumes by 2.2% on average."}, "notes": ["A learned potential took the relaxation's first steps, and DFT finished it. No distortion of lower symmetry was looked for, except any that an order of spins or orbitals brings, so the crystal may be unstable against one.", "The values with spin–orbit coupling rest on a further run, with no atom moved and the spins started along c. All the others leave it out. With Pa to Cm we haven't tested the coupling's effect on the formation energy against measurement, and it can differ much between functionals and between programs.", "The hull is built from a list of measured and predicted phases of these elements, in the same method. Most of those were relaxed by a learned potential and then loosely by DFT, which in a few left the potential's cell as it was.", "In our tests the cohesive energies of 22 transition metals missed by 0.4 eV per atom on average, and a compound carries its elements' errors in proportion.", "In our tests the cohesive energies of Th to Cm missed by up to 1 eV per atom.", "The density takes Pu's mass number as 244.", "The states at the Fermi level are averaged over about 0.1 eV.", "A label such as K1 counts that element's sites, in the structure's order.", "Our list of phases has no other structure of this formula, so none was compared.", "A partly filled 5f shell has several states in r²SCAN, and a calculation can end in one that is up to 0.1 eV per atom above the lowest, with another gap and another ranking of the magnetic orders. In our tests, r²SCAN's volumes for metals with moments on plutonium ran from 6% too small to 10% too large.", "The moments on plutonium are the spins alone, without the orbital moment, which opposes the spin and is usually as large or larger. The real moments on plutonium, and their order, may be quite different, and in many such metals they vanish. With five 5f electrons plutonium's real moment is about 1 μB at most, and with six it is zero, so a larger spin here doesn't mean a larger real moment.", "Plutonium has no stable isotope, so this crystal is radioactive.", "DFT can miss strong correlation in the 5f bands of plutonium, so the real states at the Fermi level may be quite different.", "r²SCAN can give a metal moments that are too large, or that the real one lacks, and can choose the wrong order."], "caution": "Some of these results are doubtful; see the notes after them.", "structure": {"cell": {"a": 6.91, "b": 3.903, "c": 7.641, "beta": 106.8}, "sites": [["K", "1a", 0, 0, 0], ["K", "1e", 0.5, 0.5, 0], ["Pu", "1f", 0, 0.5, 0.5], ["Hf", "1g", 0.5, 0, 0.5], ["S", "2m", 0.2605, 0, 0.7035], ["S", "2n", 0.2878, 0.5, 0.3036]], "relaxed_in": "r²SCAN", "before_relaxation": {"source": "a calculated one from the Alexandria database", "space_group": "P2/m", "cell": {"a": 6.849, "b": 3.913, "c": 7.701, "beta": 106.89}, "sites": [["K", "1a", 0, 0, 0], ["K", "1e", 0.5, 0.5, 0], ["Pu", "1f", 0, 0.5, 0.5], ["Hf", "1g", 0.5, 0, 0.5], ["S", "2m", 0.2551, 0, 0.701], ["S", "2n", 0.2863, 0.5, 0.304]]}}, "values": {"formation_energy_eV_per_atom": -1.824, "energy_above_hull_meV_per_atom": 29, "cohesive_energy_eV_per_atom": 4.71, "band_gap_eV": 0.0, "states_at_fermi_level_per_eV_per_atom": 0.38, "unenhanced_sommerfeld_coefficient_mJ_per_K2_per_mol_of_atoms": 0.91, "density_g_per_cm3": 5.3, "volume_Å3_per_atom": 24.66, "magnetic_order": "antiferromagnetic", "kind_of_order_is_decided_in_this_method": false, "net_moment_μB_per_formula_unit": 0.0, "formation_energy_with_spin_orbit_eV_per_atom": -1.807, "band_gap_with_spin_orbit_eV": 0.0, "states_at_fermi_level_with_spin_orbit_per_eV_per_atom": 0.7, "dimensions_of_bonding": 3, "is_polar": false, "nearest_neighbours_Å": {"Hf–S": 2.58, "Pu–S": 2.8, "K–S": 3.08}, "neighbours": {"K1": "6 S (4 at 3.24 and 2 at 3.28 Å) [KS₆ octahedron, angles 74 to 106°]", "K2": "6 S at 3.08 Å", "Pu": "6 S (4 at 2.80 and 2 at 2.82 Å) [PuS₆ octahedron, angles 82 to 98°]", "Hf": "6 S (2 at 2.58 and 4 at 2.63 Å) [HfS₆ octahedron, angles 84 to 96°]", "S1": "1 Hf at 2.58 Å, 2 Pu at 2.80 Å and 3 K (2 at 3.08 and 1 at 3.28 Å)", "S2": "2 Hf at 2.63 Å, 1 Pu at 2.82 Å and 3 K (1 at 3.08 and 2 at 3.24 Å)"}, "shortest_distances_of_other_pairs_Å": {"K–K": 3.9, "Pu–Pu": 3.9, "Hf–Hf": 3.9, "Pu–Hf": 3.97}, "lowest_mixture_of_other_formulas": [{"formula": "KPuS2", "space_group": "R-3m", "share_of_atoms": 0.5, "formation_energy_eV_per_atom": -1.993, "structure_is_by_analogy": true}, {"formula": "K2HfS3", "space_group": "P6_3/mcm", "share_of_atoms": 0.375, "formation_energy_eV_per_atom": -1.723, "structure_is_by_analogy": true}, {"formula": "HfS", "space_group": "P-6m2", "share_of_atoms": 0.125, "formation_energy_eV_per_atom": -1.689, "structure_is_from": "the Materials Project"}], "energy_above_that_mixture_meV_per_atom": 29}, "notes_on_the_results": {"notes": ["Through its 6 S, Pu shares edges with 2 Pu and 4 Hf. Through its 6 S, Hf shares edges with 4 Pu and 2 Hf. That count leaves out K.", "The formation energy is relative to bcc K, distorted δ-Pu (not its usual form, antiferromagnetic in r²SCAN, unlike the real metal), hcp Hf and orthorhombic S₈.", "The magnetic order is undecided, since the lowest states are too close to rank with confidence.", "Spin–orbit coupling's change in the states at the Fermi level is so large that it may come from a sharp peak in the density of states, and is then unreliable."]}, "run_times": {"relaxation_and_ground_state": ["The learned potential PET-OMat, first guess at the structure, which DFT may not use (8 atoms): 7 s on 4 vCPUs (Intel Xeon).", "r²SCAN single point (8 atoms, 50 k-points, spin-polarised): 48 s on 4 vCPUs (Intel Xeon).", "r²SCAN single point, 22 runs (spin-polarised): from 11 s (8 atoms, 240 k-points, light settings) to 3.6 min (32 atoms, 140 k-points) on 16 vCPUs, summing to 25 min.", "r²SCAN relaxation, 2 runs (spin-polarised): 2.8 min (8 atoms, 200 k-points, 7 steps) and 11 min (32 atoms, 140 k-points, 4 steps) on 16 vCPUs (Intel Xeon).", "r²SCAN single point with band energies (32 atoms, 140 k-points, bands at 99 k-points, spin-polarised): 12 min on 16 vCPUs (Intel Xeon).", "r²SCAN single point with density of states (32 atoms, 30 k-points, 240-point k-mesh for the density of states, spin-polarised): 4.4 min on 16 vCPUs (Intel Xeon).", "r²SCAN+SOC single point with density of states (32 atoms, 30 k-points, 240-point k-mesh for the density of states): 73 min on 16 vCPUs (Intel Xeon).", "Together these used 34 vCPU-hours."]}}